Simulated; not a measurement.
{"formula": "C5H4N2O4Zn", "space_group": "P2_1/c", "property": "spin–orbit splittings at the band edges", "method": {"name": "r²SCAN with spin–orbit coupling", "program": "dft", "known_error": "In our tests on 11 semiconductors with no atom heavier than tellurium, r²SCAN's split-off energies were typically 5% under the measured ones (in Carrier and Wei, arXiv:cond-mat/0403409), while its gaps are usually too narrow, and its spin splittings have had only one test against measurement (Sakano et al., arXiv:1205.3005)."}, "notes": ["The bands, and so the gap, were made self-consistent with spin–orbit coupling, with no atom moved.", "The crystal has an inversion, which with time reversal keeps every level twofold, so no band's spins are split.", "Coordinates of k are in the reciprocal axes of the conventional cell.", "The remaining notes are on the crystal's structure and ground state.", "The gap in r²SCAN+rVV10 is typically 20 to 30% too narrow, by our tests."], "values": {"r²SCAN_gap_without_the_coupling_eV": 3.28, "r²SCAN_gap_with_the_coupling_eV": 3.28, "valence_top_at": "near k = (0, 0, 0.17)", "conduction_bottom_at": "zone-boundary point k = (0.5, 0, 0)", "valence_spin_splitting_meV": 0, "valence_spin_splitting_coefficient_α_eV_Å": 0, "conduction_spin_splitting_meV": 0, "conduction_spin_splitting_coefficient_α_eV_Å": 0}, "structure": {"cell": {"a": 8.361, "b": 9.301, "c": 8.092, "beta": 93.36}, "sites": [["Zn", "4e", 0.123, 0.2411, 0.3766], ["C", "4e", 0.0233, 0.0185, 0.0925], ["C", "4e", 0.0856, 0.53, 0.0151], ["C", "4e", 0.4087, 0.0642, 0.8044], ["C", "4e", 0.4278, 0.5688, 0.6845], ["C", "4e", 0.4766, 0.2311, 0.4148], ["O", "4e", 0.0066, 0.0748, 0.802], ["O", "4e", 0.0883, 0.1386, 0.1214], ["O", "4e", 0.0977, 0.655, 0.0744], ["O", "4e", 0.2, 0.0485, 0.4805], ["N", "4e", 0.35, 0.3095, 0.3655], ["N", "4e", 0.3876, 0.699, 0.6141], ["H", "4e", 0.2751, 0.7432, 0.5941], ["H", "4e", 0.3297, 0.5192, 0.2564], ["H", "4e", 0.3386, 0.493, 0.7193], ["H", "4e", 0.4725, 0.1264, 0.4711]], "relaxed_in": "r²SCAN+rVV10", "starting_structure": "a measured one from the Crystallography Open Database"}, "ground_state": {"method": "r²SCAN+rVV10", "program": "dft", "energy_above_hull_meV_per_atom": 146, "magnetic_order": "none"}, "notes_on_the_results": {"notes": ["Without the coupling, neither edge is a threefold level that lies clear of the other bands, so no split-off energy is given."]}, "run_times": {"this_property": ["r²SCAN single point, 2 runs (64 atoms): 12 s (16 k-points) and 18 s (72 k-points) on 16 vCPUs (AMD EPYC).", "r²SCAN single point with band energies, 2 runs (64 atoms, 16 k-points): 15 s (bands at 25 k-points) and 35 s (bands at 68 k-points) on 16 vCPUs (AMD EPYC).", "r²SCAN+SOC single point with band energies (64 atoms, 16 k-points, with a search for the band edges over many further k-points): 36 s on 16 vCPUs (AMD EPYC).", "Together these used 31 vCPU-minutes."]}}